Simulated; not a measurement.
{"series": "X• + H₂ → X–H + H (X is the site's own atom), at the dangling bond that H102 leaves in a stack of HfO₂/SiO₂ on Si(001), and in stacks of the same bonding, by the high-κ layer's share of Zr", "what_changes": "the high-κ layer's share of Zr", "about": "These values are gathered from the members' own records, and the series may have further members that aren't given here. A pair of members is compared in the methods that have both. The methods disagree on it if two put it in opposite orders, each by more than any stated margin, and it's otherwise too close to tell if one is within that margin. Signs are counted likewise. A percentage is null where the mean size is within the margin. Agreement between methods doesn't show that they're right.", "quantities": [{"quantity": "the barrier from the start, in eV", "methods_and_checks": ["Plane-wave PAW DFT, with waves that fade out about a cutoff of 510 eV and end at 561, the one k-point (¼, ¼, ¼) and 0.01 eV of Gaussian smearing. A learned potential proposed each route, and r²SCAN and HSE06 each relaxed its ends and its elastic band, unless a member's note says otherwise. The other hybrids are single points on HSE06's path, and the other functionals on r²SCAN's. Each member has its own lowest route, so the partner atoms can differ, as well as what the series changes. A route has a start and an end. Each is this route's own local minimum, with the reactants or the products side by side, and their lowest form can lie well under it. A site alone was relaxed once from the clean stack's structure, with no search for lower forms. Against 10 measured activation energies of H₂'s reaction with dangling bonds and of the H's loss, with zero-point terms, HSE06 was 0.35 eV off on average (16% of their size). That missed our marks, but beat predicting no change between like cases. The others' mean misses were: HISS 0.36 eV (17%), r²SCAN 0.39 eV (18%). At the Si and Ge of a channel, its barriers counted from H₂ in the gas were on average 0.33 eV too low (21%), and its energies to free an H atom 0.48 eV too high (18%). Some of the measured barriers count from H₂ dissolved in the oxide, which could move that first error by 0.1 eV (6%) either way. Those are all in Si, SiGe, SiC or SiO₂, and no other material's, passivant's or step's energy was checked."], "members": [{"member": "0%: a dangling bond on Si, backed by two Si and one O, with Si", "note": "In HSE06 and r²SCAN the H that is given off ends bonded to Si84, and not as a free atom.", "HSE06": 1.23, "HISS": 1.37, "LC-ωPBE": 1.44, "r²SCAN": 1.18, "r²SCAN+rVV10": 1.17, "RPBE": 1.18}, {"member": "48%: a dangling bond on Si, backed by two Si and one O, with Si", "note": "In HSE06 and r²SCAN the H that is given off ends bonded to Si84, and not as a free atom.", "HSE06": 0.87, "HISS": 1.01, "LC-ωPBE": 1.1, "r²SCAN": 0.83, "r²SCAN+rVV10": 0.83, "RPBE": 0.79}], "agreement": {"margin": 0.05, "all methods": {"on_each_member's_sign": {"agree": 2, "disagree": 0}, "on_each_pair's_order": {"agree": 1, "disagree": 0}}, "HISS against HSE06": {"on_each_member's_sign": {"agree": 2, "disagree": 0}, "on_each_pair's_order": {"agree": 1, "disagree": 0}, "mean_difference": 0.14, "mean_absolute_difference_as_percent_of_the_mean_size": 13.3, "mean_absolute_difference_in_changes_between_members_as_percent_of_their_mean_size": 0.0}, "LC-ωPBE against HSE06": {"on_each_member's_sign": {"agree": 2, "disagree": 0}, "on_each_pair's_order": {"agree": 1, "disagree": 0}, "mean_difference": 0.22, "mean_absolute_difference_as_percent_of_the_mean_size": 21.0, "mean_absolute_difference_in_changes_between_members_as_percent_of_their_mean_size": 5.6}, "r²SCAN against HSE06": {"on_each_member's_sign": {"agree": 2, "disagree": 0}, "on_each_pair's_order": {"agree": 1, "disagree": 0}, "mean_difference": -0.045, "mean_absolute_difference_as_percent_of_the_mean_size": 4.3, "mean_absolute_difference_in_changes_between_members_as_percent_of_their_mean_size": 2.8}, "r²SCAN+rVV10 against HSE06": {"on_each_member's_sign": {"agree": 2, "disagree": 0}, "on_each_pair's_order": {"agree": 1, "disagree": 0}, "mean_difference": -0.05, "mean_absolute_difference_as_percent_of_the_mean_size": 4.8, "mean_absolute_difference_in_changes_between_members_as_percent_of_their_mean_size": 5.6}, "RPBE against HSE06": {"on_each_member's_sign": {"agree": 2, "disagree": 0}, "on_each_pair's_order": {"agree": 1, "disagree": 0}, "mean_difference": -0.065, "mean_absolute_difference_as_percent_of_the_mean_size": 6.2, "mean_absolute_difference_in_changes_between_members_as_percent_of_their_mean_size": 8.3}}}, {"quantity": "the reverse barrier, in eV", "methods_and_checks": ["Plane-wave PAW DFT, with waves that fade out about a cutoff of 510 eV and end at 561, the one k-point (¼, ¼, ¼) and 0.01 eV of Gaussian smearing. A learned potential proposed each route, and r²SCAN and HSE06 each relaxed its ends and its elastic band, unless a member's note says otherwise. The other hybrids are single points on HSE06's path, and the other functionals on r²SCAN's. Each member has its own lowest route, so the partner atoms can differ, as well as what the series changes. A route has a start and an end. Each is this route's own local minimum, with the reactants or the products side by side, and their lowest form can lie well under it. A site alone was relaxed once from the clean stack's structure, with no search for lower forms. Against 10 measured activation energies of H₂'s reaction with dangling bonds and of the H's loss, with zero-point terms, HSE06 was 0.35 eV off on average (16% of their size). That missed our marks, but beat predicting no change between like cases. The others' mean misses were: HISS 0.36 eV (17%), r²SCAN 0.39 eV (18%). At the Si and Ge of a channel, its barriers counted from H₂ in the gas were on average 0.33 eV too low (21%), and its energies to free an H atom 0.48 eV too high (18%). Some of the measured barriers count from H₂ dissolved in the oxide, which could move that first error by 0.1 eV (6%) either way. Those are all in Si, SiGe, SiC or SiO₂, and no other material's, passivant's or step's energy was checked."], "members": [{"member": "0%: a dangling bond on Si, backed by two Si and one O, with Si", "note": "In HSE06 and r²SCAN the H that is given off ends bonded to Si84, and not as a free atom.", "HSE06": 0.73, "HISS": 0.86, "LC-ωPBE": 0.9, "r²SCAN": 0.7, "r²SCAN+rVV10": 0.69, "RPBE": 0.58}, {"member": "48%: a dangling bond on Si, backed by two Si and one O, with Si", "note": "In HSE06 and r²SCAN the H that is given off ends bonded to Si84, and not as a free atom.", "HSE06": 0.73, "HISS": 0.86, "LC-ωPBE": 0.9, "r²SCAN": 0.69, "r²SCAN+rVV10": 0.68, "RPBE": 0.57}], "agreement": {"margin": 0.05, "all methods": {"on_each_member's_sign": {"agree": 2, "disagree": 0}, "on_each_pair's_order": {"agree": 0, "disagree": 0, "too_close_to_tell": 1}}, "HISS against HSE06": {"on_each_member's_sign": {"agree": 2, "disagree": 0}, "on_each_pair's_order": {"agree": 0, "disagree": 0, "too_close_to_tell": 1}, "mean_difference": 0.13, "mean_absolute_difference_as_percent_of_the_mean_size": 17.8, "mean_absolute_difference_in_changes_between_members_as_percent_of_their_mean_size": null}, "LC-ωPBE against HSE06": {"on_each_member's_sign": {"agree": 2, "disagree": 0}, "on_each_pair's_order": {"agree": 0, "disagree": 0, "too_close_to_tell": 1}, "mean_difference": 0.17, "mean_absolute_difference_as_percent_of_the_mean_size": 23.3, "mean_absolute_difference_in_changes_between_members_as_percent_of_their_mean_size": null}, "r²SCAN against HSE06": {"on_each_member's_sign": {"agree": 2, "disagree": 0}, "on_each_pair's_order": {"agree": 0, "disagree": 0, "too_close_to_tell": 1}, "mean_difference": -0.035, "mean_absolute_difference_as_percent_of_the_mean_size": 4.8, "mean_absolute_difference_in_changes_between_members_as_percent_of_their_mean_size": null}, "r²SCAN+rVV10 against HSE06": {"on_each_member's_sign": {"agree": 2, "disagree": 0}, "on_each_pair's_order": {"agree": 0, "disagree": 0, "too_close_to_tell": 1}, "mean_difference": -0.045, "mean_absolute_difference_as_percent_of_the_mean_size": 6.2, "mean_absolute_difference_in_changes_between_members_as_percent_of_their_mean_size": null}, "RPBE against HSE06": {"on_each_member's_sign": {"agree": 2, "disagree": 0}, "on_each_pair's_order": {"agree": 0, "disagree": 0, "too_close_to_tell": 1}, "mean_difference": -0.155, "mean_absolute_difference_as_percent_of_the_mean_size": 21.2, "mean_absolute_difference_in_changes_between_members_as_percent_of_their_mean_size": null}}}, {"quantity": "the reaction energy, in eV", "methods_and_checks": ["Plane-wave PAW DFT, with waves that fade out about a cutoff of 510 eV and end at 561, the one k-point (¼, ¼, ¼) and 0.01 eV of Gaussian smearing. A learned potential proposed each route, and r²SCAN and HSE06 each relaxed its ends and its elastic band, unless a member's note says otherwise. The other hybrids are single points on HSE06's path, and the other functionals on r²SCAN's. Each member has its own lowest route, so the partner atoms can differ, as well as what the series changes. A route has a start and an end. Each is this route's own local minimum, with the reactants or the products side by side, and their lowest form can lie well under it. A site alone was relaxed once from the clean stack's structure, with no search for lower forms. Against 10 measured activation energies of H₂'s reaction with dangling bonds and of the H's loss, with zero-point terms, HSE06 was 0.35 eV off on average (16% of their size). That missed our marks, but beat predicting no change between like cases. The others' mean misses were: HISS 0.36 eV (17%), r²SCAN 0.39 eV (18%). At the Si and Ge of a channel, its barriers counted from H₂ in the gas were on average 0.33 eV too low (21%), and its energies to free an H atom 0.48 eV too high (18%). Some of the measured barriers count from H₂ dissolved in the oxide, which could move that first error by 0.1 eV (6%) either way. Those are all in Si, SiGe, SiC or SiO₂, and no other material's, passivant's or step's energy was checked."], "members": [{"member": "0%: a dangling bond on Si, backed by two Si and one O, with Si", "note": "In HSE06 and r²SCAN the H that is given off ends bonded to Si84, and not as a free atom.", "HSE06": 0.5, "HISS": 0.52, "LC-ωPBE": 0.55, "r²SCAN": 0.48, "r²SCAN+rVV10": 0.49, "RPBE": 0.6}, {"member": "48%: a dangling bond on Si, backed by two Si and one O, with Si", "note": "In HSE06 and r²SCAN the H that is given off ends bonded to Si84, and not as a free atom.", "HSE06": 0.14, "HISS": 0.16, "LC-ωPBE": 0.2, "r²SCAN": 0.13, "r²SCAN+rVV10": 0.15, "RPBE": 0.22}], "agreement": {"margin": 0.05, "all methods": {"on_each_member's_sign": {"agree": 2, "disagree": 0}, "on_each_pair's_order": {"agree": 1, "disagree": 0}}, "HISS against HSE06": {"on_each_member's_sign": {"agree": 2, "disagree": 0}, "on_each_pair's_order": {"agree": 1, "disagree": 0}, "mean_difference": 0.02, "mean_absolute_difference_as_percent_of_the_mean_size": 6.3, "mean_absolute_difference_in_changes_between_members_as_percent_of_their_mean_size": 0.0}, "LC-ωPBE against HSE06": {"on_each_member's_sign": {"agree": 2, "disagree": 0}, "on_each_pair's_order": {"agree": 1, "disagree": 0}, "mean_difference": 0.055, "mean_absolute_difference_as_percent_of_the_mean_size": 17.2, "mean_absolute_difference_in_changes_between_members_as_percent_of_their_mean_size": 2.8}, "r²SCAN against HSE06": {"on_each_member's_sign": {"agree": 2, "disagree": 0}, "on_each_pair's_order": {"agree": 1, "disagree": 0}, "mean_difference": -0.015, "mean_absolute_difference_as_percent_of_the_mean_size": 4.7, "mean_absolute_difference_in_changes_between_members_as_percent_of_their_mean_size": 2.8}, "r²SCAN+rVV10 against HSE06": {"on_each_member's_sign": {"agree": 2, "disagree": 0}, "on_each_pair's_order": {"agree": 1, "disagree": 0}, "mean_difference": 0.0, "mean_absolute_difference_as_percent_of_the_mean_size": 3.1, "mean_absolute_difference_in_changes_between_members_as_percent_of_their_mean_size": 5.6}, "RPBE against HSE06": {"on_each_member's_sign": {"agree": 2, "disagree": 0}, "on_each_pair's_order": {"agree": 1, "disagree": 0}, "mean_difference": 0.09, "mean_absolute_difference_as_percent_of_the_mean_size": 28.1, "mean_absolute_difference_in_changes_between_members_as_percent_of_their_mean_size": 5.6}}}, {"quantity": "the top's height over the separated reactants, with the site neutral, any molecule in the gas and any carrier at the band edge of the material that each member names, in eV", "methods_and_checks": ["Plane-wave PAW DFT, with waves that fade out about a cutoff of 510 eV and end at 561, the one k-point (¼, ¼, ¼) and 0.01 eV of Gaussian smearing. A learned potential proposed each route, and r²SCAN and HSE06 each relaxed its ends and its elastic band, unless a member's note says otherwise. The other hybrids are single points on HSE06's path, and the other functionals on r²SCAN's. Each member has its own lowest route, so the partner atoms can differ, as well as what the series changes. A route has a start and an end. Each is this route's own local minimum, with the reactants or the products side by side, and their lowest form can lie well under it. A site alone was relaxed once from the clean stack's structure, with no search for lower forms. Against 10 measured activation energies of H₂'s reaction with dangling bonds and of the H's loss, with zero-point terms, HSE06 was 0.35 eV off on average (16% of their size). That missed our marks, but beat predicting no change between like cases. The others' mean misses were: HISS 0.36 eV (17%), r²SCAN 0.39 eV (18%). At the Si and Ge of a channel, its barriers counted from H₂ in the gas were on average 0.33 eV too low (21%), and its energies to free an H atom 0.48 eV too high (18%). Some of the measured barriers count from H₂ dissolved in the oxide, which could move that first error by 0.1 eV (6%) either way. Those are all in Si, SiGe, SiC or SiO₂, and no other material's, passivant's or step's energy was checked."], "members": [{"member": "0%: a dangling bond on Si, backed by two Si and one O, with Si", "note": "In HSE06 and r²SCAN the H that is given off ends bonded to Si84, and not as a free atom.", "HSE06": 1.02, "HISS": 1.13, "LC-ωPBE": 1.25, "r²SCAN": 0.92, "r²SCAN+rVV10": 0.82, "RPBE": 1.18}, {"member": "48%: a dangling bond on Si, backed by two Si and one O, with Si", "note": "In HSE06 and r²SCAN the H that is given off ends bonded to Si84, and not as a free atom.", "HSE06": 1.02, "HISS": 1.13, "LC-ωPBE": 1.25, "r²SCAN": 0.92, "r²SCAN+rVV10": 0.82, "RPBE": 1.18}], "agreement": {"margin": 0.05, "all methods": {"on_each_member's_sign": {"agree": 2, "disagree": 0}, "on_each_pair's_order": {"agree": 0, "disagree": 0, "too_close_to_tell": 1}}, "HISS against HSE06": {"on_each_member's_sign": {"agree": 2, "disagree": 0}, "on_each_pair's_order": {"agree": 0, "disagree": 0, "too_close_to_tell": 1}, "mean_difference": 0.11, "mean_absolute_difference_as_percent_of_the_mean_size": 10.8, "mean_absolute_difference_in_changes_between_members_as_percent_of_their_mean_size": null}, "LC-ωPBE against HSE06": {"on_each_member's_sign": {"agree": 2, "disagree": 0}, "on_each_pair's_order": {"agree": 0, "disagree": 0, "too_close_to_tell": 1}, "mean_difference": 0.23, "mean_absolute_difference_as_percent_of_the_mean_size": 22.5, "mean_absolute_difference_in_changes_between_members_as_percent_of_their_mean_size": null}, "r²SCAN against HSE06": {"on_each_member's_sign": {"agree": 2, "disagree": 0}, "on_each_pair's_order": {"agree": 0, "disagree": 0, "too_close_to_tell": 1}, "mean_difference": -0.1, "mean_absolute_difference_as_percent_of_the_mean_size": 9.8, "mean_absolute_difference_in_changes_between_members_as_percent_of_their_mean_size": null}, "r²SCAN+rVV10 against HSE06": {"on_each_member's_sign": {"agree": 2, "disagree": 0}, "on_each_pair's_order": {"agree": 0, "disagree": 0, "too_close_to_tell": 1}, "mean_difference": -0.2, "mean_absolute_difference_as_percent_of_the_mean_size": 19.6, "mean_absolute_difference_in_changes_between_members_as_percent_of_their_mean_size": null}, "RPBE against HSE06": {"on_each_member's_sign": {"agree": 2, "disagree": 0}, "on_each_pair's_order": {"agree": 0, "disagree": 0, "too_close_to_tell": 1}, "mean_difference": 0.16, "mean_absolute_difference_as_percent_of_the_mean_size": 15.7, "mean_absolute_difference_in_changes_between_members_as_percent_of_their_mean_size": null}}}, {"quantity": "the reaction energy between the separated reactants and products, in eV", "methods_and_checks": ["Plane-wave PAW DFT, with waves that fade out about a cutoff of 510 eV and end at 561, the one k-point (¼, ¼, ¼) and 0.01 eV of Gaussian smearing. A learned potential proposed each route, and r²SCAN and HSE06 each relaxed its ends and its elastic band, unless a member's note says otherwise. The other hybrids are single points on HSE06's path, and the other functionals on r²SCAN's. Each member has its own lowest route, so the partner atoms can differ, as well as what the series changes. A route has a start and an end. Each is this route's own local minimum, with the reactants or the products side by side, and their lowest form can lie well under it. A site alone was relaxed once from the clean stack's structure, with no search for lower forms. Against 10 measured activation energies of H₂'s reaction with dangling bonds and of the H's loss, with zero-point terms, HSE06 was 0.35 eV off on average (16% of their size). That missed our marks, but beat predicting no change between like cases. The others' mean misses were: HISS 0.36 eV (17%), r²SCAN 0.39 eV (18%). At the Si and Ge of a channel, its barriers counted from H₂ in the gas were on average 0.33 eV too low (21%), and its energies to free an H atom 0.48 eV too high (18%). Some of the measured barriers count from H₂ dissolved in the oxide, which could move that first error by 0.1 eV (6%) either way. Those are all in Si, SiGe, SiC or SiO₂, and no other material's, passivant's or step's energy was checked."], "members": [{"member": "0%: a dangling bond on Si, backed by two Si and one O, with Si", "note": "In HSE06 and r²SCAN the H that is given off ends bonded to Si84, and not as a free atom.", "HSE06": 1.01, "HISS": 0.93, "LC-ωPBE": 0.89, "r²SCAN": 1.12, "r²SCAN+rVV10": 1.09, "RPBE": 1.26}, {"member": "48%: a dangling bond on Si, backed by two Si and one O, with Si", "note": "In HSE06 and r²SCAN the H that is given off ends bonded to Si84, and not as a free atom.", "HSE06": 1.01, "HISS": 0.93, "LC-ωPBE": 0.89, "r²SCAN": 1.12, "r²SCAN+rVV10": 1.09, "RPBE": 1.26}], "agreement": {"margin": 0.05, "all methods": {"on_each_member's_sign": {"agree": 2, "disagree": 0}, "on_each_pair's_order": {"agree": 0, "disagree": 0, "too_close_to_tell": 1}}, "HISS against HSE06": {"on_each_member's_sign": {"agree": 2, "disagree": 0}, "on_each_pair's_order": {"agree": 0, "disagree": 0, "too_close_to_tell": 1}, "mean_difference": -0.08, "mean_absolute_difference_as_percent_of_the_mean_size": 7.9, "mean_absolute_difference_in_changes_between_members_as_percent_of_their_mean_size": null}, "LC-ωPBE against HSE06": {"on_each_member's_sign": {"agree": 2, "disagree": 0}, "on_each_pair's_order": {"agree": 0, "disagree": 0, "too_close_to_tell": 1}, "mean_difference": -0.12, "mean_absolute_difference_as_percent_of_the_mean_size": 11.9, "mean_absolute_difference_in_changes_between_members_as_percent_of_their_mean_size": null}, "r²SCAN against HSE06": {"on_each_member's_sign": {"agree": 2, "disagree": 0}, "on_each_pair's_order": {"agree": 0, "disagree": 0, "too_close_to_tell": 1}, "mean_difference": 0.11, "mean_absolute_difference_as_percent_of_the_mean_size": 10.9, "mean_absolute_difference_in_changes_between_members_as_percent_of_their_mean_size": null}, "r²SCAN+rVV10 against HSE06": {"on_each_member's_sign": {"agree": 2, "disagree": 0}, "on_each_pair's_order": {"agree": 0, "disagree": 0, "too_close_to_tell": 1}, "mean_difference": 0.08, "mean_absolute_difference_as_percent_of_the_mean_size": 7.9, "mean_absolute_difference_in_changes_between_members_as_percent_of_their_mean_size": null}, "RPBE against HSE06": {"on_each_member's_sign": {"agree": 2, "disagree": 0}, "on_each_pair's_order": {"agree": 0, "disagree": 0, "too_close_to_tell": 1}, "mean_difference": 0.25, "mean_absolute_difference_as_percent_of_the_mean_size": 24.8, "mean_absolute_difference_in_changes_between_members_as_percent_of_their_mean_size": null}}}]}